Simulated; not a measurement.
{"defect": "a dangling bond on Ga, backed by two As and one O", "passivant": "F", "place": "0.7 Å into the GaAs from interface 1, the upper cation-terminated (001) face of GaAs under Al₂O₃", "stack": "Al₂O₃ on Ga-terminated GaAs(001)", "series": ["one dangling bond's passivants (at H115, a dangling bond on Ga, backed by two As and one O) in a stack of Al₂O₃ on Ga-terminated GaAs(001), by the passivant", "F on the dangling bonds in a stack of Al₂O₃ on Ga-terminated GaAs(001)"], "model": "The clean cell has 257 atoms and is 11.3 × 11.3 Å in the plane. It repeats 18 Å of GaAs and 13 Å of amorphous Al₂O₃, with no vacuum. The cell is a periodic stack of 18 Å of GaAs(001), at its own r²SCAN lattice in the plane, and 13 Å of amorphous Al₂O₃, of about 3.2 g/cm³. The channel's two faces have 31 Ga–O and 2 Ga–H bonds. The film has just enough oxygen to close every shell. The learned potentials NEP89 and PET-MAD melted the film and cooled it over about 140 ps, with restraints that kept the faces' chosen bonds, the layers and a small dipole, and kept it from crystallising. It was chosen from several such quenches for a clean gap and a weak field in the channel, in r²SCAN. r²SCAN made and undid 24 defects in it, to let it settle, and relaxed its atoms and its period. A real interface has many local structures, and this is only one model.", "method": "Plane-wave PAW DFT in our DFT code, with waves that fade out about a cutoff of 510 eV and end at 561, the one k-point (¼, ¼, ¼) and 0.01 eV of Gaussian smearing. The meta-GGA r²SCAN and the screened hybrid HSE06 each relaxed all the atoms, at a fixed lattice. The learned potential PET-MAD, which knows no charge, relaxed 12 starts of the bare defect and 42 with the passivant, and proposed their forms. Rough neutral single points, and then the relaxed states' orbitals, suggested which charges could be stable with the Fermi level between about -1.6 and 2.7 eV on HSE06's scale below. No charge past ±4 was tried, nor past ±2 in a cell that differs from the clean one only by an O atom or an added H. r²SCAN relaxed the likeliest forms, and any that were built by rule, with the charge +1, 0 or −1 when bare and 0 with the passivant. In each charge that the passivated one held, it also relaxed any new form among the lowest two that another learned potential found from those forms and 32 or more distortions. For the passivated defect that search had two rounds, whose starts and forms are counted together, repeats included. The second had more and other distortions, and handed up to twice as many forms to r²SCAN. HSE06 relaxed the lowest of them, and further starts. Each charge's lowest state was then solved again with a free spin and a search for lower electronic states. A charge counts only if it stays at the defect, and its periodic images are removed by this study's own solution of Komsa and Pasquarello's model for layered dielectrics. The single points are only of the charges that HSE06 holds. So small a cell can't show a shallow level. A layer's band edges are calculated apart, in the same functional on a k-mesh, and lined up by the potential at its inner atoms. They are the bulk material's, and lack a thin layer's confinement, though a monolayer's are those of the lone sheet. A crystal's have r²SCAN's shift from spin–orbit coupling, which nothing else has, and a glass's lie in the tails of its bands. No energy has vibrations or temperature.", "known_errors": "Against 10 measured activation energies of H₂'s reaction with dangling bonds and of the H's loss, with zero-point terms, HSE06 was 0.35 eV off on average (16% of their size). That missed our marks, but beat predicting no change between like cases. The others' mean misses were: HISS 0.36 eV (17%), r²SCAN 0.39 eV (18%). At the Si and Ge of a channel, its barriers counted from H₂ in the gas were on average 0.33 eV too low (21%), and its energies to free an H atom 0.48 eV too high (18%). Some of the measured barriers count from H₂ dissolved in the oxide, which could move that first error by 0.1 eV (6%) either way. Those are all in Si, SiGe, SiC or SiO₂, and no other material's, passivant's or step's energy was checked. r²SCAN's anharmonic X–H stretches were on average 2.6% from 12 measured ones, some of them on free surfaces. That failed our check, as it did no better between like cases than predicting no change. Against 10 measured levels of dangling bonds at Si and SiC under SiO₂, HSE06 was 0.58 eV off on average (28% of the gap). That failed our check, as it did no better between like cases than predicting no change. On Si its +1/0 levels were on average 0.31 eV too low (28%), and its 0/−1 levels 0.13 eV too high (12%). On SiC those of a C adatom over a second-layer C, which may not be the measured centre, were 2.01 eV too high (62%). Against 46 measured levels of main-group defects in bulk crystals, placed in the middle of such stacks' channels, HSE06 gave a value for 43, and was 0.13 eV off on average (7% of the gap). That missed our marks, but beat predicting no change between like cases. Against 24 measured levels of transition metals placed likewise, HSE06 was 0.18 eV off on average (13% of the gap). That passed our check. Against 9 measured levels in insulators, which are less surely assigned, HSE06 gave a value for 7, and was 0.54 eV off on average (8% of the insulator's calculated gap), mostly too low. That missed our marks, but beat predicting no change between like cases. Against 36 measured valence offsets at insulators, HSE06 was 0.73 eV off on average (36% of their size), mostly too low. That missed our marks, but beat predicting no change between like cases. HSE06's isotropic hyperfine couplings were a median of 22% from 9 measured ones. That missed our marks, but beat predicting no change between like cases. This stack's HSE06 barrier for holes from GaAs into amorphous Al₂O₃, as a mean over its interfaces, is 0.04 eV (1%) under the median of 3 laboratories' measurements, which span 0.7 eV. This stack's HSE06 barrier for electrons from the valence edge of GaAs into amorphous Al₂O₃, as a mean over its interfaces, is 0.83 eV (24%) under the median of 2 laboratories' measurements. A 4×4 k-mesh moved r²SCAN's formation energies of seven defects by up to 0.03 eV (about 1%) in a stack on Si that is 12 Å wide, and a Si vacancy's by 0.18 eV (about 5%) in one of 11 Å. The search for forms had one round unless the method says two, and it can miss a lower one, above all in a glass. After one round, a harder search put some charge over 0.1 eV lower in r²SCAN in 18 of 70 random defects, by 0.55 eV on average (19% of those formation energies) and up to 1.3. After two, a third round did so in 8 of 50 others, by 0.47 eV on average (23% of those formation energies) and up to 1.0. A state with fewer than two unpaired electrons had our DFT code's light search for lower electronic states, and its standard one lowered none of 180 such states. In 139 defects, VASP's r²SCAN levels on the same structures differed by 0.02 eV on average (0.8% of the first layer's HSE06 gap). In 73 cases drawn at random, a wider search from another seed found a passivated form over 0.1 eV lower in r²SCAN for 21, by up to 3.44 eV (74% of its binding energy). In 69 cases, VASP's r²SCAN binding energy on the same structures differed by 0.03 eV on average (0.5%).", "notes": ["The stack was built round an H atom at this site, so a larger passivant may have less room than one that was there as the insulator grew.", "In each charge the search preferred forms in which the passivant stays as a cap on that atom. One with other bonds can be lower.", "In HSE06 the passivant isn't only a cap, as it also bonds to other atoms: in charge 0, Al181. Such a charge's energies aren't those of one bond.", "The lone interstitial: In HSE06's charge +1 it brings the new bonds As47–F258 and Ga55–F258. In HSE06's charge −1 it brings the new bond Ga71–F258.", "Bare: In charge +1 the atoms ended in different forms in HSE06 and r²SCAN, so part of their difference is one of structure.", "With the passivant: No other charge was run, as no form had an orbital at the defect that could take one in that range. This cell can't show a shallow level."], "conventions": "Edges, levels and orbitals count from each functional's own valence edge of GaAs, where that layer comes nearest to the bare defect, though a lone interstitial inside that layer counts from the edge at its own place. A built-in field makes that edge vary with depth, which moves any energy that changes the charge. A binding energy is what it takes to remove the passivant, and a reaction energy is negative where passivation gives energy off. An energy at an edge or at mid-gap has the Fermi level there in GaAs, and each defect in its lowest held charge. Atoms keep their numbers in the clean stack, added ones follow those, and z runs across the layers. Each near atom is at its periodic image nearest the defect, so a bond may cross the cell's edge. An IAO charge is an atom's charge in our DFT code's intrinsic atomic orbitals.", "band_edges_eV": {"HSE06": {"GaAs": {"valence": 0.0, "conduction": 1.25}, "amorphous Al₂O₃": {"valence": -2.76, "conduction": 2.68}}, "HISS": {"GaAs": {"valence": 0.0, "conduction": 1.62}, "amorphous Al₂O₃": {"valence": -3.26, "conduction": 3.24}}, "TASK": {"GaAs": {"valence": 0.0, "conduction": 1.56}, "amorphous Al₂O₃": {"valence": -2.34, "conduction": 3.78}}, "r²SCAN": {"GaAs": {"valence": 0.0, "conduction": 0.85}, "amorphous Al₂O₃": {"valence": -2.14, "conduction": 2.24}}, "G₀W₀ from HSE06, in the bulk crystal, on HSE06's scale, with no like correction to the defect's levels": {"known_error": "G₀W₀'s edges aren't shown to be better than the hybrids'. It has no vertex terms or vibrations, its gap of Si is 1.41 eV, or 26% over the 1.12 measured at room temperature, and a start from r²SCAN made seven crystals' gaps 6 to 15% narrower.", "GaAs": {"valence": -0.58, "conduction": 0.91}}}, "binding_energy_eV": {"against a free F atom": {"with both in charge 0": {"HSE06": 5.76, "HISS": 5.93, "r²SCAN": 5.97}, "at the valence edge": {"HSE06": 4.61, "HISS": 4.53, "r²SCAN": 5.19}, "at mid-gap": {"HSE06": 5.23, "HISS": 5.34, "r²SCAN": 5.62}, "at the conduction edge": {"HSE06": 5.62, "HISS": 5.56, "r²SCAN": 5.97}}, "against interstitial F, as found at one place 8.4 Å into the GaAs": {"at the valence edge, where HSE06 gives that the charge +1": {"HSE06": 2.15, "r²SCAN": 2.52}, "at mid-gap, where HSE06 gives that the charge −1": {"HSE06": 2.5, "r²SCAN": 2.52}, "at the conduction edge, where HSE06 gives that the charge −1": {"HSE06": 2.26, "r²SCAN": 2.44}}}, "reaction_energy_at_mid-gap_eV": {"exchanging atoms with F₂ molecules": {"HSE06": -4.46, "HISS": -4.69, "r²SCAN": -4.76}, "from HF, giving off 1/2 H₂": {"HSE06": -1.55, "HISS": -1.65, "r²SCAN": -1.94}}, "effect on the gap of GaAs": {"bare, it has a deep level in the gap; with the passivant, it is neutral across the gap": ["HSE06", "HISS", "r²SCAN"]}, "lowest_held_charges_as_the_Fermi_level_rises_through_that_gap": {"bare": {"HSE06": ["+1", "−1"], "HISS": ["+1", "−1"], "TASK": ["+1", "0", "−1"], "r²SCAN": ["+1", "0"]}, "passivated": {"HSE06": ["0"], "HISS": ["0"], "r²SCAN": ["0"]}}, "charge_transition_levels_eV": {"bare": {"+1/0, which are never the lowest together in HSE06": {"HSE06": 1.15, "HISS": 1.4, "TASK": 1.02, "r²SCAN": 0.78}, "+1/−1": {"HSE06": 1.13, "HISS": 1.33, "TASK": 1.1, "r²SCAN": 0.85}, "0/−1, which are never the lowest together in HSE06": {"HSE06": 1.12, "HISS": 1.26, "TASK": 1.19, "r²SCAN": 0.92}}, "passivated": "No deep level was found."}, "agreement_of_the_functionals": {"spread_of_the_binding_energy_at_mid-gap": "0.39 eV, or 7% of HSE06's binding energy", "all_give_the_reaction_with_the_elements_one_sign": true, "all_give_one_effect_on_the_gap": true}, "bare_at_mid-gap_in_HSE06": [{"charge": "+1", "net_spin_moment_mu_B": 0, "atoms": [{"atom": "Ga103", "bonds_angstrom": {"O106": 1.853, "As92": 2.348, "As93": 2.398}, "bond_angles_degrees": [110.6, 118.6, 124.0], "iao_charge": 0.59, "iao_charge_in_the_clean_stack": 0.43}, {"atom": "O110", "bonds_angstrom": {"Al181": 1.739, "Ga98": 1.808}, "bond_angles_degrees": [151.2], "iao_charge": -0.88, "iao_charge_in_the_clean_stack": -0.82}, {"atom": "Al192", "bonds_angstrom": {"O189": 1.794, "O168": 1.856, "O135": 1.871, "O111": 1.881, "O255": 1.959}, "iao_charge": 1.31, "iao_charge_in_the_clean_stack": 1.28}], "broken_bonds_angstrom": {"O110–Al192": 3.1}, "largest_move_of_a_host_atom_angstrom": {"within 5 Å": 0.83, "beyond": 0.28}, "included_correction_for_periodic_images_eV": 0.04}], "passivated_in_HSE06": [{"charge": "0", "net_spin_moment_mu_B": 0, "atoms": [{"atom": "F258", "bonds_angstrom": {"Al181": 1.9, "Ga103": 1.941}, "bond_angles_degrees": [143.4], "iao_charge": -0.49}, {"atom": "Ga103", "bonds_angstrom": {"O106": 1.891, "F258": 1.941, "As92": 2.401, "As93": 2.415}, "bond_angles_degrees": [95.9, 103.3, 111.4, 114.1, 115.0, 117.5], "iao_charge": 0.69, "iao_charge_in_the_clean_stack": 0.43}], "new_bonds_angstrom": {"Ga103–F258": 1.94, "Al181–F258": 1.9}, "largest_move_of_a_host_atom_angstrom": {"within 5 Å": 0.17, "beyond": 0.06}, "included_correction_for_periodic_images_eV": 0.0, "near_atoms_angstrom": {"Ga103": [0.34, 0.7, -0.58], "F258": [-0.34, -0.7, 0.58], "O106": [1.33, 1.98, 0.39], "As93": [1.65, -0.76, -1.98], "Al181": [-0.94, -1.05, 2.35], "O211": [-0.4, 0.95, 2.6], "As92": [-1.37, 2.01, -1.64], "O242": [1.13, -1.38, 2.58], "Al137": [0.48, 2.48, 1.98], "O110": [-2.65, -1.26, 1.45], "O112": [-1.01, 3.27, 1.05], "O105": [1.67, -3.38, 0.34], "Al147": [1.93, 0.05, 3.26], "Ga98": [-3.02, -2.42, 0.05], "Al200": [2.22, -2.71, 1.96], "Ga104": [2.87, 2.88, -0.22], "O255": [-2.19, -0.46, 3.67], "O233": [-0.98, -2.9, 3.03], "Ga87": [0.19, 3.43, -2.96]}}], "higher_forms_with_the_passivant": {"charge 0": {"r²SCAN": [{"eV_higher": 0.39, "net_spin_moment_mu_B": 0, "new_bonds_angstrom": {"Ga103–F258": 1.98, "O110–Al175": 1.94, "O112–Al150": 2.1, "Al181–F258": 1.91, "O211–Al224": 2.03}, "broken_bonds_angstrom": {"O110–Al192": 4.09, "O114–Al200": 2.84, "Al150–O255": 2.68, "Al181–O211": 2.87}}]}}, "run_times": ["r²SCAN relaxation in our DFT code, 12 runs (256 to 257 atoms): 99 to 573 s each on 16 vCPUs (AMD EPYC, Intel Xeon).", "search of the defect's forms with the learned potential PET-MAD, 5 runs (256 to 258 atoms): 237 to 304 s each on 16 vCPUs (AMD EPYC, Intel Xeon).", "r²SCAN single point with a search for lower states in our DFT code, 4 runs (256 to 257 atoms): 109 to 255 s each on 32 vCPUs (AMD EPYC).", "r²SCAN rough single points on the proposed forms in our DFT code, 10 runs (256 to 258 atoms): 117 to 299 s each on 16 vCPUs (AMD EPYC, Intel Xeon, Intel Xeon 6975P-C).", "HSE06 relaxation in our DFT code, 2 runs (256 to 257 atoms): 25 to 29 s each on one H200.", "HSE06 single point with a search for lower states in our DFT code, 3 runs (256 to 257 atoms): 46 to 70 s each on one H200.", "HSE06 relaxation in our DFT code, 7 runs (256 to 258 atoms): 18 to 66 s each on one H100.", "HSE06 single point with a search for lower states in our DFT code, 5 runs (256 to 258 atoms): 51 to 67 s each on one H100.", "HISS single point with a search for lower states in our DFT code, 4 runs (256 to 257 atoms): 70 to 120 s each on one H200.", "TASK single point with a search for lower states in our DFT code, 4 runs (256 to 257 atoms): 106 to 202 s each on 32 vCPUs (AMD EPYC).", "r²SCAN relaxation in our DFT code, 23 runs (257 to 258 atoms): 13 to 37 s each on one H100.", "relaxations with a learned potential, and not DFT, 6 runs (257 to 258 atoms): 3 to 22 s each on one shared H100.", "r²SCAN single point with a search for lower states in our DFT code, 3 runs (257 to 258 atoms): 15 to 27 s each on one H100.", "HISS single point with a search for lower states in our DFT code (257 atoms): 68 s on one H100."]}